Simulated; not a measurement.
{"formula": "WSe2", "space_group": "P6_3/mmc", "property": "vacancy", "of": {"defect": "W vacancy", "charge": 0}, "method": {"name": "r²SCAN+rVV10 supercell, relaxed in a fixed cell", "program": "dft", "known_error": "In 25 pure metals the vacancy's energy was 0.3 eV from the measured one on average and up to 1.1 eV off, and five vacancies other than O's in compounds with a gap were 0.2 to 1.1 eV too low; no alloy or metallic compound was checked, and of magnetic compounds only two oxides, whose O vacancies were 0.3 and 0.9 eV too high."}, "notes": ["It is in a supercell of 72 atoms that repeats every 11.4 Å.", "In the compound the chemical potential of W is at most its element's, and wherever it is lower, the vacancy costs less by as much.", "Only the neutral defect was calculated, though in a crystal with a gap a charged one may cost less.", "The values leave out spin–orbit coupling.", "The remaining notes are on the crystal's structure and ground state.", "The gap in r²SCAN+rVV10 is typically 20 to 30% too narrow, by our tests."], "caution": "Some of these results are doubtful; see the notes after them.", "structure": {"cell": {"a": 3.3, "c": 13.149}, "sites": [["W", "2c", "1/3", "2/3", 0.25], ["Se", "4f", "1/3", "2/3", 0.6233]], "relaxed_in": "r²SCAN+rVV10", "starting_structure": "a measured one from the Crystallography Open Database"}, "values": {"formation_energy_with_its_atom_put_in_its_element_eV": 5.43, "element_as": "bcc W (space group Im-3m)", "change_of_net_moment_muB": 0.0}, "ground_state": {"method": "r²SCAN+rVV10", "program": "dft", "energy_above_hull_meV_per_atom": 0, "magnetic_order": "none"}, "notes_on_the_results": {"notes": ["With no atom moved, it would take 5.70 eV in a run without spin, and perhaps far less with spin.", "Relaxing moves the nearest atoms: 6 Se by under 0.01 Å.", "The crystal's gap in r²SCAN+rVV10 is 1.12 eV, and the vacancy leaves 6.0 empty states in it, about 0.4 eV above the valence band.", "A learned potential (PET-OMat) gave DFT its first guess, and found no other low minimum by pushing the atoms around this vacancy. Five further starting structures for DFT had a new bond or two between the vacancy's anions. One of those gave the lowest form, though those anions moved apart again. Also relaxed: the same site from a starting structure with bonded anions, 0.05 eV higher (its largest move is Se's 0.21 Å); the same site from its first guess, 0.08 eV higher (its largest move is W's 0.08 Å)."]}, "run_times": {"this_property": ["The learned potential PET-OMat, relaxations of a supercell with a vacancy (71 atoms, 1 defect position): 23 s on 16 vCPUs (Intel Xeon).", "r²SCAN+rVV10 relaxation in a fixed cell, 7 runs (2×2×2 k-mesh): from 49 s (71 atoms, 6 steps) to 2.7 min (71 atoms, 10 steps) on 16 vCPUs (AMD EPYC), summing to 13 min.", "r²SCAN+rVV10 single point, 16 runs (71 atoms): from 26 s (2×2×2 k-mesh) to 3.5 min (2×2×2 k-mesh, spin-polarised) on 16 vCPUs (AMD EPYC), summing to 28 min.", "r²SCAN+rVV10 single point, 2 runs (6 atoms): 7 s (96 k-points) and 9 s (216 k-points) on 4 vCPUs (AMD EPYC).", "Together these used 11 vCPU-hours.", "Its runs, timed or not, include those on the perfect crystal, but not any shared ones behind its element's energy."]}}